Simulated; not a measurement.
{"formula": "V2O5", "space_group": "Cmcm", "property": "point defect", "of": {"defect": "O vacancy", "site_is_one_of": [["O", "4c", 0, 0.2706, 0.25], ["O", "8f", 0, 0.0433, 0.1197], ["O", "8f", 0, 0.2506, 0.5682]]}, "method": {"name": "HSE06 supercell at one k-point, with the atoms held where r²SCAN+rVV10 left them after a search in PBEsol, and corrected for its size", "program": "VASP 6.6.1, with our DFT code for the band gap and the permittivities, and pydefect 0.10.1 for the correction", "known_error": "Seven anion vacancies' levels were 0.5 eV from measured ones on average."}, "notes": ["Charges from +2 to 0 were calculated, in a supercell of 70 atoms whose images lie 9.7 Å apart. There, at one mean-value k-point, away from Γ, VASP relaxed eight defect structures with PBEsol, and then, with r²SCAN+rVV10, the best at each charge that the defect held. A relaxation stops, often at its first step in the second functional, once it is predicted to gain under 4 meV more in the first or 8 meV in the second, and that gain is counted. One that runs out of steps may have up to 50 meV left. The size correction (after Kumagai and Oba) uses a static permittivity of 3.4 to 17.3 by axis.", "In such a compound of V, HSE06's gap may be too wide as well as too narrow, and the levels' depths err with it.", "The remaining notes are on the crystal's structure and ground state.", "In our tests on thirteen oxides of pentavalent V, the gap in r²SCAN was from 13% narrower than the measured one to 30% wider, and more often wider."], "caution": "Some of these results are doubtful; see the notes after them.", "values": {"host_band_gap_eV": 3.7, "stable_charges": [2, 1, 0], "further_charges_may_be_stable": true, "transition_levels": [{"charges": "+2/+1", "above_valence_band_eV": 2.76, "below_conduction_band_eV": 0.94}, {"charges": "+1/0", "above_valence_band_eV": 3.6, "below_conduction_band_eV": 0.1}]}, "structure": {"cell": {"a": 3.529, "b": 9.737, "c": 11.371}, "sites": [["V", "8f", 0, 0.2031, 0.1047], ["O", "4c", 0, 0.2706, 0.25], ["O", "8f", 0, 0.0433, 0.1197], ["O", "8f", 0, 0.2506, 0.5682]], "relaxed_in": "r²SCAN+rVV10", "starting_structure": "a calculated one from the Alexandria database"}, "ground_state": {"method": "r²SCAN+rVV10", "program": "our DFT code", "energy_above_hull_meV_per_atom": 58, "magnetic_order": "none"}, "notes_on_the_results": {"notes": ["From another starting structure this defect rearranged the whole cell, so a lower form exists, its energies are upper limits, and its levels may be wrong.", "VASP then ran HSE06 on three of the defect's structures and on the perfect cell, with the atoms held. Those are the states that were stable in r²SCAN or might become so, and the hybrid hasn't tested any other charge. The valence-band top is the perfect cell's highest level, moved by r²SCAN's step from its k-point to the true top, and the gap of 3.7 eV is HSE06's by our DFT code.", "As the Fermi level rises through the gap, the defect's charge goes from +2 to +1, then 0. (+2/+1) lies 2.76 eV above the valence-band top and 0.94 eV below the conduction-band bottom. (+1/0) lies 3.60 eV above the valence-band top and 0.10 eV below the conduction-band bottom. No negative state was found to be stable in the gap.", "Counting from the valence-band top, the study from r²SCAN+rVV10's energies, in the same gap, has (+2/+1) at 2.77 eV; (+1/0) unsettled at 3.19 eV. That study's energy at a charge of +1 isn't plain r²SCAN's, whose self-interaction tends to spread a carrier. The trapped electron's energy is taken from its orbital, as calculated in the same structure without that carrier.", "At a charge of +2, its 3 nearest V (at first 1.87 to 2.02 Å away) move about 0.15 Å outwards. At a charge of +1, with one unpaired electron and 65% of the atoms' spin on one V, its 3 nearest V (at first 1.87 to 2.02 Å away) move about 0.2 Å outwards. At a charge of 0, its 3 nearest V (at first 1.87 to 2.02 Å away) move by under 0.05 Å on average.", "At a charge of +1, HSE06 leaves a force of 1.4 eV/Å, net of any in the perfect cell, on an atom, so that state might gain up to some tenths of an eV by relaxing. With self-interaction taken out, the study in r²SCAN traps an electron 0.93 eV from the conduction-band bottom, at a charge of +1. Methods can differ by half an eV or more on such a carrier, even on one structure.", "It didn't settle on every site, so a lower one may have been missed. No run was made at a negative charge, since the search stops where PBEsol shows no level of the defect's own for more electrons, so such a state isn't ruled out.", "The remaining notes are on the crystal's structure and ground state.", "The crystal lies 58 meV per atom above another structure of this formula, one from our own calculations in space group P4/n.", "Another structure of this formula, a measured one (COD 2020756) in space group Pmmn, lies 44 meV per atom below the crystal."]}, "run_times": {"this_property": ["Our DFT code, r²SCAN single point, 2 runs (14 atoms): 4 s (48 k-points) and 14 s (192 k-points) on 4 vCPUs (AMD EPYC).", "Our DFT code, r²SCAN single point with band energies, 4 runs (14 atoms, 48 k-points): from 6 s (bands at 10 k-points) to 15 s (bands at 77 k-points) on 4 vCPUs (AMD EPYC), summing to 40 s.", "Our DFT code, HSE06 single point with band energies (14 atoms, 54 k-points, bands at 5 k-points): 76 s on 16 vCPUs (AMD EPYC).", "Our DFT code, r²SCAN single point with band energies (14 atoms, 96 k-points, bands at 4 k-points): 9 s on 4 vCPUs (AMD EPYC).", "Our DFT code, r²SCAN DFPT Γ-point phonons, permittivity and Born charges with their ground state (14 atoms, 80 k-points, further k-points of its own for the field's response): 30 s on 16 vCPUs (Intel Xeon).", "pydefect, finite-size charge corrections, 15 runs: 2 to 14 s each on 4 vCPUs, summing to 66 s.", "Its runs, timed or not, include those on the perfect crystal, and the semilocal search for the defect's structures."]}}